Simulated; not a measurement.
{"formula": "LiCaSb", "space_group": "Pnma", "property": "Raman spectrum", "method": {"name": "harmonic modes at Γ, from force constants, Born charges and Raman tensors by perturbation theory in r²SCAN, with Placzek's formula for a powder's areas at 532 nm and 300 K, off resonance", "program": "The DFT code, with our own scripts for the modes, their symmetries and their areas", "known_error": "In our tests on 40 insulators, half of 110 measured Raman lines were met within 1.4%, and nine in ten within 7%; the line of largest area was the one that is measured strongest in 8 of 10 crystals (whose spectra we took from memory), and no efficiency was set against a measured one."}, "notes": ["Strongest means of largest area. Widths aren't calculated, and a narrow line may stand taller.", "Only a few kinds of bond are examined in naming a mode's motion, so it may also stretch others.", "The values leave out spin–orbit coupling.", "The remaining notes are on the crystal's structure and ground state.", "With spin–orbit coupling a gap in r²SCAN is usually too narrow, so it needn't be nearer the real one than the gap without."], "caution": "Some of these results are doubtful; see the notes after them.", "values": {"lines_allowed_by_symmetry": 18, "strongest_line_cm-1": 266, "strongest_line_percent_of_area": 39, "strongest_line_efficiency_1e-9_per_cm_per_sr": 1200, "total_efficiency_1e-9_per_cm_per_sr": 3100, "lines": [{"frequency_cm-1": 67, "symmetry": "Ag", "area_percent_of_strongest": 15, "kinetic_energy_and_motion": "Sb 83%"}, {"frequency_cm-1": 91, "symmetry": "B3g", "area_percent_of_strongest": 11, "kinetic_energy_and_motion": "Sb 96%"}, {"frequency_cm-1": 92, "symmetry": "B1g", "area_percent_of_strongest": 3, "kinetic_energy_and_motion": "Sb 89%"}, {"frequency_cm-1": 93, "symmetry": "Ag", "area_percent_of_strongest": 37, "kinetic_energy_and_motion": "Sb 87%"}, {"frequency_cm-1": 105, "symmetry": "B2g", "area_percent_of_strongest": "<1", "kinetic_energy_and_motion": "Sb 96%"}, {"frequency_cm-1": 115, "symmetry": "B2g", "area_percent_of_strongest": 3, "kinetic_energy_and_motion": "Sb 96%"}, {"frequency_cm-1": 137, "symmetry": "Ag", "area_percent_of_strongest": 34, "kinetic_energy_and_motion": "Ca 84%"}, {"frequency_cm-1": 146, "symmetry": "B1g", "area_percent_of_strongest": 2, "kinetic_energy_and_motion": "Ca 87%"}, {"frequency_cm-1": 146, "symmetry": "B3g", "area_percent_of_strongest": 1, "kinetic_energy_and_motion": "Ca 97%"}, {"frequency_cm-1": 150, "symmetry": "Ag", "area_percent_of_strongest": 35, "kinetic_energy_and_motion": "Ca 77%"}, {"frequency_cm-1": 167, "symmetry": "B2g", "area_percent_of_strongest": "<1", "kinetic_energy_and_motion": "Ca 96%"}, {"frequency_cm-1": 183, "symmetry": "B2g", "area_percent_of_strongest": "<1", "kinetic_energy_and_motion": "Ca 85%"}, {"frequency_cm-1": 259, "symmetry": "B2g", "area_percent_of_strongest": "<1", "kinetic_energy_and_motion": "Li 94%; stretches Li–Sb"}, {"frequency_cm-1": 266, "symmetry": "Ag", "area_percent_of_strongest": 100, "kinetic_energy_and_motion": "Li 89%; stretches Li–Sb"}, {"frequency_cm-1": 342, "symmetry": "Ag", "area_percent_of_strongest": 11, "kinetic_energy_and_motion": "Li 98%; stretches Li–Sb"}, {"frequency_cm-1": 348, "symmetry": "B1g", "area_percent_of_strongest": 1, "kinetic_energy_and_motion": "Li 95%; stretches Li–Sb"}, {"frequency_cm-1": 351, "symmetry": "B3g", "area_percent_of_strongest": "<1", "kinetic_energy_and_motion": "Li 97%; stretches Li–Sb"}, {"frequency_cm-1": 361, "symmetry": "B2g", "area_percent_of_strongest": "<1", "kinetic_energy_and_motion": "Li 94%; stretches Li–Sb"}], "optical_modes_by_where_symmetry_allows_them": {"Raman": "6Ag + 3B1g + 6B2g + 3B3g", "infrared": "5B1u + 2B2u + 5B3u", "neither Raman nor infrared": "3Au"}, "mean_electronic_permittivity": 9.03}, "structure": {"cell": {"a": 7.657, "b": 4.626, "c": 8.321}, "sites": [["Li", "4c", 0.1507, 0.25, 0.0721], ["Ca", "4c", 0.0106, 0.25, 0.7023], ["Sb", "4c", 0.2685, 0.25, 0.4002]], "relaxed_in": "r²SCAN", "starting_structure": "a calculated one from the Materials Project"}, "ground_state": {"method": "r²SCAN", "program": "dft", "energy_above_hull_meV_per_atom": 0, "magnetic_order": "none"}, "notes_on_the_results": {"notes": ["In the vibration at 266 cm⁻¹, with the largest move of an atom taken as 0.1 Å, the first-order changes of length include −0.05 to +0.10 Å for Li–Sb (2.79 to 2.94 Å long, and changing most at 2.94).", "With a least direct gap of only 1.01 eV in r²SCAN, the Raman strengths are rough, and in our test a gap of 1.2 eV gave ZnO the wrong strongest line. They grow fast as a gap narrows, so any error in the gap shows in them, and a laser of 2.33 eV that is near the real gap, or above it, gives other strengths, by resonance.", "A separate calculation of its harmonic spectrum, by frozen waves, found no imaginary mode at its own wavevectors.", "The remaining notes are on the crystal's structure and ground state.", "Without spin–orbit coupling, a narrow gap in r²SCAN of a compound of Sb, Te, Hg or Tl can be too wide as well as too narrow."]}, "run_times": {"this_property": ["r²SCAN DFPT Γ-point phonons, permittivity and Born charges with their ground state (12 atoms, 90 k-points, 360-point k-mesh for the density and further k-points of its own for the field's response): 84 s on 16 vCPUs (AMD EPYC).", "r²SCAN DFPT Raman tensors and χ⁽²⁾ with their ground state (12 atoms, 45 k-points, 588-point k-mesh for the density and further k-points of its own for the field's response): 4.3 min on 16 vCPUs (AMD EPYC).", "Together these used 91 vCPU-minutes."]}}